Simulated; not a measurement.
{"formula": "ZnCN2", "space_group": "I-42d", "property": "point defect", "of": {"defect": "Cr on Zn's site"}, "method": {"name": "HSE06 supercell at one k-point, with the atoms relaxed from where r²SCAN left them after a search in PBEsol, and corrected for its size, with r²SCAN's changes of energy in a larger supercell of 160 atoms", "program": "VASP 6.6.1, with our DFT code for the band gap and the permittivities, and pydefect 0.10.1 for the correction", "known_error": "Twelve levels of V to Ni in five semiconductors, none an oxide or halide, lay 0.2 eV too near the valence band on average and up to 0.75; those tests had no larger supercell and no relaxation in the hybrid."}, "notes": ["Charges from +4 to −2 were calculated, in a supercell of 64 atoms whose images lie 10.3 Å apart. There, at one mean-value k-point, away from Γ, VASP relaxed 43 defect structures with PBEsol, and then, with r²SCAN, the best at each charge that the defect held. A relaxation stops, often at its first step in the second functional, once it is predicted to gain under 4 meV more in the first or 8 meV in the second, and that gain is counted. One that runs out of steps may have up to 50 meV left. The size correction (after Kumagai and Oba) uses a static permittivity of 5.7 to 8.7 by axis.", "Only the nearest neighbours are listed, so longer bonds may be left out.", "The remaining notes are on the crystal's structure and ground state.", "The gap in r²SCAN is typically 20 to 30% too narrow, by our tests."], "caution": "Some of these results are doubtful; see the notes after them.", "values": {"host_band_gap_eV": 4.92, "stable_charges": [1, 0, -1, -2], "transition_levels": [{"charges": "+1/0", "above_valence_band_eV": 1.83, "below_conduction_band_eV": 3.09}, {"charges": "0/-1", "above_valence_band_eV": 3.99, "below_conduction_band_eV": 0.93}, {"charges": "-1/-2", "above_valence_band_eV": 4.71, "below_conduction_band_eV": 0.21}], "capture_of_a_carrier": {"charge_before": 1, "captures": "electron", "zero_phonon_line_eV": 3.09, "relaxation_energy_eV": 0.86, "mean_phonon_energy_meV": 104, "huang_rhys_factor": null, "classical_barrier_to_nonradiative_capture_eV": null, "emission_peak_if_radiative_eV": 2.22, "emission_width_at_300_K_eV": 0.72}}, "structure": {"cell": {"a": 8.786, "c": 5.411}, "sites": [["Zn", "8d", 0.0464, 0.25, 0.125], ["C", "8d", 0.5685, 0.25, 0.125], ["N", "16e", 0.0723, 0.6912, 0.4202]], "relaxed_in": "r²SCAN", "starting_structure": "a measured one from the Crystallography Open Database"}, "ground_state": {"method": "r²SCAN", "program": "our DFT code", "energy_above_hull_meV_per_atom": 0, "magnetic_order": "none"}, "notes_on_the_results": {"notes": ["VASP then relaxed the perfect cell and six of the defect's structures in HSE06, on the same lattice. The perfect cell's atoms moved by up to 0.01 Å, which gained 0.06 eV, and the defect's structures were given the same moves beforehand. The valence-band top is the perfect cell's highest level, moved by r²SCAN's step from its k-point to the true top. The gap of 4.92 eV is HSE06's by our DFT code on r²SCAN's structure, plus the 0.02 eV by which relaxing widened it at the cell's k-point.", "With r²SCAN, VASP also relaxed the states that are stable or nearly so in a larger supercell, of 160 atoms whose images lie 13.6 Å apart, and corrected them likewise. That changed their energies by −0.02 eV at +2, −0.03 eV at +1, 0.00 eV at 0, −0.01 eV at −1 and +0.30 eV at −2. HSE06 wasn't run in that cell, and its energies at those charges are given the same changes. A still larger cell might move a level by up to as much again, either way.", "As the Fermi level rises through the gap, the defect's charge goes from +1 to 0, then −1, then −2. (+1/0) lies 1.83 eV above the valence-band top and 3.09 eV below the conduction-band bottom. (0/−1) lies 3.99 eV above the valence-band top and 0.93 eV below the conduction-band bottom. (−1/−2) lies 4.71 eV above the valence-band top and 0.21 eV below the conduction-band bottom.", "Counting from the valence-band top, the study from r²SCAN's energies, in HSE06's gap of 4.90 eV on r²SCAN's structure, has (+2/+1) at 0.33 eV; (+1/0) at 2.07 eV; (0/−1) at 3.76 eV; (−1/−2) at 4.56 eV.", "At a charge of +1, with three unpaired electrons and 92% of the atoms' spin on one Cr, it has 4 N at 1.96 Å, where Zn had 4 N at 1.98 to 2.03 Å. At a charge of 0, with four unpaired electrons and 94% of the atoms' spin on one Cr, it has 4 N at 2.03 to 2.14 Å, where Zn had 4 N at 1.98 to 2.03 Å. At a charge of −1, with five unpaired electrons and 92% of the atoms' spin on one Cr, it has 4 N at 2.08 to 2.29 Å, where Zn had 4 N at 1.98 to 2.03 Å, and lies 0.3 Å off the site. At a charge of −2, with four unpaired electrons and 94% of the atoms' spin on one Cr, it has 1 C at 2.01 Å and 4 N at 2.01 to 2.35 Å, where Zn had 4 N at 1.98 to 2.03 Å, and lies 0.5 Å off the site, and one Zn atom has moved 1.0 Å towards the defect's site.", "The defect's own relaxation in HSE06 gained 0.11 eV at +4, 0.06 eV at +2, 0.05 eV at +1, 0.01 eV at 0, 0.03 eV at −1 and 0.02 eV at −2.", "At a charge of +1 the defect can capture an electron from the conduction-band bottom, which frees 3.09 eV. The atoms then move, by 1.7 amu^½ Å in mass-weighted distance, and give 0.86 eV to phonons, so the emission peaks at 2.22 eV. Of that relaxation, 0.28 eV is the correction for the cell's size, mostly for the ions' polarisation beyond it. The motion and its forces are only those within the cell. By the forces that set off that motion, the phonons' mean energy is 104 meV. That makes the band 0.71 eV wide at half its height in the cold, and 0.72 eV at 300 K. The classical barrier to capture and the Huang–Rhys factor are too sensitive to the small forces that were left on the initial structure to be given. Any error in HSE06's gap passes into these energies. Stiff modes rule the phonons' mean energy, so a Huang–Rhys factor made from it would be a lower bound. This isn't the light of a transition within Cr's own d or f shells, which wasn't calculated. In our one test, HSE06 put the emission of C in GaN 0.6 eV too low.", "Where Cr has a partly filled d or f shell, its levels are less sure, since its starting structures and spins are r²SCAN's, and a hybrid too can misplace such a shell. That near the conduction-band bottom, and at so high a charge, (−1/−2) may not lie in the gap at all, given the error of the correction for the cell's size.", "In the study in r²SCAN, the last electron at a charge of −2 is bound hardly more deeply, if at all, than one that traps itself in the perfect crystal, which gains 0.37 eV with its self-interaction avoided. So it may belong or pass to the host, and that charge may not be stable. HSE06 often makes so wide a gap too narrow, by a few tenths of an eV or, in the widest, by over 2 eV, so levels may lie further from one edge or both than is given, and one just inside the true gap may be missed.", "At least one of VASP's SCFs in the hybrid diverged. Our script discards such an SCF and tries again, with gentler mixing or else by direct minimisation (ALGO = All), which the inputs here may not show. A retry can fail too, or end in an electronic state that isn't the lowest.", "The remaining notes are on the crystal's structure and ground state.", "Learned potentials relaxed some other structures of this formula and put them higher, and DFT didn't calculate them, so one may still be lower."]}, "run_times": {"this_property": ["Our DFT code, r²SCAN single point (16 atoms, 45 k-points): 4 s on 4 vCPUs (AMD EPYC).", "Our DFT code, HSE06 single point with band energies (16 atoms, 45 k-points, bands at 4 k-points): 52 s on 16 vCPUs (AMD EPYC).", "Our DFT code, r²SCAN single point with band energies (16 atoms, 6×6×6 k-mesh, bands at 4 k-points): 13 s on 4 vCPUs (AMD EPYC).", "Our DFT code, r²SCAN DFPT Γ-point phonons, permittivity and Born charges with their ground state (16 atoms, 45 k-points, further k-points of its own for the field's response): 22 s on 16 vCPUs (AMD EPYC).", "pydefect, finite-size charge corrections, 50 runs: 2 to 12 s each on 4 vCPUs, summing to 2.3 min.", "Its runs, timed or not, include those on the perfect crystal, and the semilocal search for the defect's structures."]}}